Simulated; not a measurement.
{"material": "P-42₁c Pd₄Se(001) on I4/mcm Fe₂B(001)", "family": "joints between two conductors", "design": {"substrate": "Fe2B", "film": "Pd4Se", "fit": 1}, "method": "One abrupt interface between two stoichiometric slabs in vacuum, at 0 K, with the film strained to the substrate. Indices are on the axes of each space group's standard setting. Each crystal was relaxed beforehand in r²SCAN+rVV10 in VASP. The learned potential PET-MAD ranked its faces and endings, and with D3 chose the arrangement, and but for magnetic metals and some other magnets set the film's thinning and inner displacements and each slab's far face, which DFT holds as they are. r²SCAN+rVV10 in our DFT code (PAW, 480 eV, dipole correction) relaxed up to 6 Å on each side of the interface, and the same atoms of each slab alone, for up to three pairs of endings. The values are those of the pair with the highest work of separation less the cost of its two cuts, which is the potential's less what the bare slabs gain in DFT.", "check_against_measurements": {"summary": "The works were compared with published values for 30 pairs. The 6 pairs of solid elements, whose values rest on estimated surface energies, were 0.27 J/m² off (root mean square), but the 24 of a metal on a carbide, nitride or boride, mostly measured as liquid drops and then raised by 28% (the median by which the solid metals' calculated surface energies exceed their liquids' measured surface tensions), were 1.3 J/m² too high on average, and their differences hardly beat predicting none (1.15 against 1.26 J/m²). The work functions of 41 faces, nearly all of elements, were 0.31 eV off, and 0.11 eV too low on average. Works between other compounds, and the distance, are unchecked. About a fifth of the library was added after this comparison: most of its magnets, ordered alloys and semimetals, every crystal of over 24 atoms, and those with Pr, Nd or a noble gas.", "properties": {"work of separation": {"bar": "missed, with an error in a change of 1.18 J/m², against a bar of 0.45 and 1.44 for predicting no change", "least_change_taken_as_resolved": "1.45 J/m²"}, "contact potential": {"bar": "missed, with an error in a change of 0.41 eV, against a bar of 0.30 and 0.82 for predicting no change", "least_change_taken_as_resolved": "0.45 eV"}}}, "warnings": ["Nothing tests how far the two crystals would react in time, or whether this interface could be grown. Other faces, endings or oxygen contents can give very different values."], "substrate": {"formula": "Fe2B", "space_group": "I4/mcm", "lattice_lengths_A": [5.081, 5.081, 4.226], "face": "(001)", "cells_in_the_ending": 1, "outer_planes_before_relaxing": "B₂, Fe₄ at 1.1 Å, B₂ at 2.1 Å", "on_the_relaxed_bare_face": "each element's outermost atom lies at a depth of 0.0 Å for B and 0.7 Å for Fe", "bare_work_function_eV": 5.46}, "film": {"formula": "Pd4Se", "space_group": "P-42_1c", "lattice_lengths_A": [5.255, 5.255, 5.677], "face": "(001)", "cells_in_the_ending": 1, "outer_planes_before_relaxing": "Pd₂, Pd₂ at 1.1 Å, Se at 2.0 Å, Pd₂ at 2.8 Å", "on_the_relaxed_bare_face": "each element's outermost atom lies at a depth of 0.0 Å for Pd and 1.8 Å for Se", "note": "The lattice lengths are the unstrained crystal's, and the bare levels the strained film's.", "bare_work_function_eV": 4.75}, "fit": "1 cell of Pd₄Se(001) on 1 of Fe₂B(001), with [100] along [010], in 25.8 Å² and 61 atoms; the film is strained by −3.3% and −3.3% in the plane and +5.5% along its normal", "values": {"work_of_separation_J_per_m2": 4.42, "shortest_distance_across_A": 2.16, "contact_potential_eV": -0.72}, "standard_errors": {"work_of_separation_J_per_m2": 0.1, "contact_potential_eV": 0.09, "shortest_distance_across_A": 0.02}, "definitions": {"work_of_separation_J_per_m2": "The energy to part the interface into two relaxed slabs, with the film still strained.", "shortest_distance_across_A": "The shortest distance between an atom of the substrate and one of the film.", "contact_potential_eV": "The film's work function less the substrate's, on the bare faces that join.", "standard_errors": "Rough allowances for tied endings, a field in a slab, charge in r²SCAN's bands or a semimetal's gap on the k-mesh. They aren't statistical, and leave out the method's own error."}, "search": ["the learned potential PET-MAD, with D3's dispersion, relaxed 96 placings of 9 pairs of endings, and has a work of separation of 5.21 J/m² for this one", "Fe₂B ends, before relaxing and in one cell of its face, in B₂, Fe₄ at 1.1 Å, B₂ at 2.1 Å", "Pd₄Se ends, before relaxing and in one cell of its face, in Pd₂, Pd₂ at 1.1 Å, Se at 2.0 Å, Pd₂ at 2.8 Å", "the potential has no spin, and was given Cr in place of Fe", "in the search, ferromagnetic Fe₂B kept its bulk's structure throughout"], "other_endings": ["in the same DFT with Fe₂B ending in B, Fe₄ at 1.1 Å, B₂ at 2.1 Å (the cut goes through a plane of B₂, and leaves it partly filled, with B), which ranks 0.59 J/m² behind: contact potential −0.54 eV and work of separation 4.22 J/m², with a bare work function of 5.28 eV for Fe₂B and Pd–B nearest across (its joined cell's furthest atom, of Pd, moved 0.85 Å; less sure, for a slab that may have changed form)", "in the same DFT with Fe₂B ending in Fe₄, B₂ at 1.1 Å, Fe₄ at 2.1 Å, which ranks 0.94 J/m² behind: contact potential −0.01 eV and work of separation 4.27 J/m², with a bare work function of 4.76 eV for Fe₂B and Pd–Fe nearest across (its joined cell's furthest atom, of Pd, moved 0.36 Å)", "another pair of endings ties with the first, in this ranking or in the potential's alone, so its values could have come first"], "bonding": "shortest distance across 2.16 Å (Pd–B, the film's atom first); contacts within 1.17 times their covalent radii and 0.7 Å of both atoms' shortest: Pd–B 23.2 per nm² at 2.16–2.31 Å, Pd–Fe 23.2 per nm² at 2.54–2.67 Å", "structure": {"cell_A": [[5.081, 0.0, 0.0], [0.0, 5.081, 0.0], [0.0, 0.0, 40.32]], "symbols": "Fe Fe Fe Fe B B Fe Fe Fe Fe B B Fe Fe Fe Fe B B Fe Fe Fe Fe B B Fe Fe Fe Fe B B Fe Fe Fe Fe B B Se Pd Pd Pd Pd Se Pd Pd Pd Pd Se Pd Pd Pd Pd Se Pd Pd Pd Pd Se Pd Pd Pd Pd", "substrate_atoms": 36, "positions_from_the_learned_potential_A": [[1.69, 0.85, 6.88], [3.39, 4.23, 6.88], [4.23, 1.69, 6.88], [0.85, 3.39, 6.88], [0.0, 0.0, 7.94], [2.54, 2.54, 7.94], [4.23, 3.39, 9.0], [0.85, 1.69, 9.0], [1.69, 4.23, 9.0], [3.39, 0.85, 9.0], [2.54, 2.54, 10.05], [0.0, 0.0, 10.05], [1.69, 0.85, 11.11], [3.39, 4.23, 11.11], [4.23, 1.69, 11.11], [0.85, 3.39, 11.11], [0.0, 5.08, 12.17], [2.54, 2.54, 12.17], [4.23, 3.39, 13.22], [0.85, 1.69, 13.22], [1.69, 4.23, 13.22], [3.39, 0.85, 13.22], [2.54, 2.54, 14.28], [0.0, 5.08, 14.28], [1.69, 0.85, 15.34], [3.39, 4.23, 15.34], [4.23, 1.69, 15.34], [0.85, 3.39, 15.34], [0.0, 5.08, 16.39], [2.54, 2.54, 16.39], [4.23, 3.39, 17.45], [0.85, 1.69, 17.45], [1.69, 4.23, 17.45], [3.39, 0.85, 17.45], [2.54, 2.54, 18.51], [0.0, 5.08, 18.51], [3.78, 3.06, 33.44], [1.92, 1.89, 32.42], [0.56, 4.23, 32.42], [3.09, 4.4, 31.47], [4.47, 1.71, 31.47], [1.24, 0.52, 30.45], [0.01, 3.71, 29.54], [2.47, 2.4, 29.54], [4.99, 1.18, 28.42], [2.57, 4.94, 28.42], [3.78, 3.06, 27.49], [1.91, 1.85, 26.56], [0.58, 4.27, 26.57], [3.12, 4.4, 25.43], [4.45, 1.72, 25.43], [1.25, 0.53, 24.52], [0.06, 3.72, 23.61], [2.46, 2.4, 23.58], [5.05, 1.14, 22.4], [2.54, 4.98, 22.41], [3.82, 3.08, 21.65], [1.92, 1.83, 20.4], [0.61, 4.32, 20.39], [3.12, 4.4, 19.6], [4.48, 1.79, 19.6]], "relaxed_positions_A": [[1.69, 0.85, 6.88], [3.39, 4.23, 6.88], [4.23, 1.69, 6.88], [0.85, 3.39, 6.88], [0.0, 0.0, 7.94], [2.54, 2.54, 7.94], [4.23, 3.39, 9.0], [0.85, 1.69, 9.0], [1.69, 4.23, 9.0], [3.39, 0.85, 9.0], [2.54, 2.54, 10.05], [0.0, 0.0, 10.05], [1.69, 0.85, 11.11], [3.39, 4.23, 11.11], [4.23, 1.69, 11.11], [0.85, 3.39, 11.11], [0.0, 5.08, 12.17], [2.54, 2.54, 12.17], [4.23, 3.39, 13.22], [0.85, 1.69, 13.22], [1.69, 4.23, 13.22], [3.39, 0.85, 13.22], [2.54, 2.54, 14.28], [-0.0, 5.08, 14.28], [1.68, 0.86, 15.35], [3.37, 4.24, 15.34], [4.24, 1.7, 15.35], [0.86, 3.4, 15.35], [-0.01, 5.09, 16.4], [2.54, 2.55, 16.42], [4.28, 3.35, 17.39], [0.94, 1.61, 17.53], [1.6, 4.17, 17.51], [3.34, 0.82, 17.38], [2.62, 2.53, 18.37], [-0.09, 5.06, 18.4], [3.8, 3.07, 33.43], [1.94, 1.9, 32.41], [0.58, 4.24, 32.41], [3.11, 4.42, 31.46], [4.49, 1.72, 31.46], [1.26, 0.53, 30.44], [0.03, 3.72, 29.53], [2.49, 2.42, 29.53], [5.01, 1.19, 28.4], [2.59, 4.95, 28.41], [3.8, 3.07, 27.48], [1.93, 1.86, 26.55], [0.6, 4.28, 26.56], [3.14, 4.41, 25.42], [4.47, 1.74, 25.42], [1.27, 0.54, 24.49], [0.06, 3.73, 23.6], [2.48, 2.43, 23.57], [5.07, 1.16, 22.4], [2.54, 5.0, 22.38], [3.82, 3.09, 21.61], [1.91, 1.86, 20.33], [0.6, 4.39, 20.33], [3.12, 4.38, 19.53], [4.46, 1.77, 19.54]], "largest_force_eV_per_A": 0.052}, "run_times": ["structure search with the learned potential PET-MAD and D3 (61 atoms): 269 s on 16 vCPUs (AMD EPYC).", "r²SCAN+rVV10 relaxation of a slab in our DFT code, 7 runs (25 to 61 atoms): 103 to 1,764 s each on 16 vCPUs (AMD EPYC, Intel Xeon).", "r²SCAN+rVV10 single point of a slab in our DFT code, 7 runs (25 to 61 atoms): 47 to 620 s each on 16 vCPUs (AMD EPYC, Intel Xeon)."]}